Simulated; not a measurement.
{"formula": "Cu2AlSe2S", "space_group": "Cc", "property": "surface energy and work function", "of": {"face": "(0 1 0)", "terminations": ["CuSe, with CuSe at 0.16 Å beneath it as cut", "AlSeS, with Cu at 0.11 Å beneath it as cut"]}, "method": {"name": "r²SCAN on a slab", "program": "dft", "known_error": "In our r²SCAN tests, work functions were 0.2 eV too low on average and up to 0.7 (37 faces of 16 crystals), and five elements' mean surface energies within 21% of measurement; compounds' are untested."}, "notes": ["The surface stress is rough: in our test on one face of a metal, it went from 0.8 to 1.9 N/m with the mesh and the thickness.", "The cut breaks 4.8 Cu–Se (2.39 to 2.44 Å), 2.4 Al–Se (2.40 Å) and 2.4 Cu–S (2.26 Å) bonds per nm², for the two new faces together.", "The slab's two sides differ, so its energy and stress are their means, and any pair of numbers is in the order of the terminations.", "The slab is bare and stoichiometric. A learned potential (PET-OMat) chose its cut and starting positions, from which r²SCAN relaxed it, with its middle held. A reconstruction may have been missed, and no other thickness was tried."], "values": {"mean_surface_energy_J_per_m2": 0.48, "work_function_eV": [5.7, 5.42], "mean_tensile_surface_stress_averaged_over_directions_N_per_m": 0.3, "outer_atoms_move_out_from_slab_middle_A": [{"Cu": -0.62, "Se": 0.18}, {"S": 0.2, "Se": 0.08, "Al": -0.64}]}, "structure": {"cell": {"a": 6.703, "b": 11.546, "c": 6.661, "beta": 110.46}, "sites": [["Cu", "4a", 0, 0.0747, 0], ["Cu", "4a", 0.0199, 0.2401, 0.5213], ["Al", "4a", 0.0379, 0.4143, 0.026], ["Se", "4a", 0.3925, 0.0833, 0.139], ["Se", "4a", 0.3975, 0.2539, 0.6406], ["S", "4a", 0.3954, 0.4174, 0.1402]], "relaxed_in": "r²SCAN", "starting_structure": "a calculated one from the Open Quantum Materials Database", "slab": {"atoms": 24, "thickness_A": 11.5, "surface_cell": {"a": 6.66, "b": 6.7, "gamma": 69.5}}}, "ground_state": {"method": "r²SCAN", "program": "dft", "energy_above_hull_meV_per_atom": 16, "magnetic_order": "none"}, "run_times": {"this_property": ["The learned potential PET-OMat, first guess at the structure, which DFT may not use (12 atoms): 7 s on 4 vCPUs (Intel Xeon).", "The learned potential PET-OMat, screening and relaxations of candidate slabs, 3 runs (at most 112 atoms): from 83 s (1 face) to 5.0 min (14 faces) on 16 vCPUs (Intel Xeon), summing to 7.8 min.", "r²SCAN relaxation in a fixed cell, 4 runs (24 atoms, 36 k-points, cell with vacuum, 5 steps): 38 to 99 s each on 16 vCPUs, summing to 4.6 min.", "r²SCAN single point, 7 runs: from 48 s (12 atoms, 891 k-points) to 2.4 min (12 atoms, 972 k-points) on 16 vCPUs, summing to 9.8 min.", "Together these used 5.9 vCPU-hours.", "These runs were for 4 cuts of its faces together."]}}